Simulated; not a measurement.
{"step": "N2* → 2 N*", "face": "hexagonal MoSi₂(10-11)", "about": "Part of a network of reactions for the thermal atomic layer deposition of MoSi2 on itself. The slab was cut from the crystal at rev-vdW-DF2's lattice (a = 4.612, c = 6.600 Å), and is 6.8 Å thick, with its lowest 45% of atoms held and Si outermost. In rev-vdW-DF2 it had the lowest surface energy, by only 0.7%, of 24 endings of 6 low-index faces that aren't polar, each in its smallest cell, at chemical potentials midway between those of the film's equilibria with its two neighbouring solids. In rev-vdW-DF2's tests of this slab with Cl, CO and an adatom, a finer k-mesh than the energies' moved an energy of adsorption by up to 0.02 eV (1.5%), a wider cell (where the site was the same) by 0.02 eV (1.3%), and more held layers by 0.03 eV (2.0%), where the percentages are of those energies' mean size. The solid MoSi2 of a cycle's reactions is the usual form, against which this one's static energy is +0.028 eV an atom in rev-vdW-DF2. The film is taken to be this form of the crystal, though it may grow in another, or be amorphous.", "method": "Plane-wave PAW DFT in our DFT code. rev-vdW-DF2 made the structures and vibrations, from starts that learned potentials proposed, and r²SCAN+rVV10, optB88-vdW and RPBE are single points on those structures. optB88-vdW is close kin to rev-vdW-DF2, so their agreement shows little, and RPBE has no dispersion, so it binds large fragments too weakly. A star marks what is adsorbed. Each fragment is alone in its cell on a clean face, where a film that grows is crowded and rough. Energies are electronic, with no zero-point energy unless they say so. The slab is Mo18Si42, with its lowest 27 atoms held, in a cell of 1.07 nm² by 20 Å, with a dipole correction. Its k-mesh is 2×2 shifted for structures and 3×3 for energies, which are extrapolated from a Gaussian smearing of 0.2 eV. Each energy had a search for lower electronic states. rev-vdW-DF2's also tested for a magnet, and the other methods have spin only where it found one. Wavenumbers are with the slab held still, so by the reduced mass the stretch of a bond to one of its atoms is too low, by up to about half where that atom is much the lighter. Reactants and products are each at their lowest found, and apart, from runs that aren't among those timed here. Free molecules and solids were relaxed in rev-vdW-DF2 too, in cells and meshes of their own, and each method has one cutoff for them and the slab. Atoms count as bonded within 1.22 times the sum of their covalent radii plus 0.1 Å, and hollows of different stacking aren't told apart.", "search": "The learned potential PET-MAD began 18 scans and 40 guesses with the bonds half made, and refined the lowest, which it also tried at 24 other places. Another learned potential climbed from 32 copies of the lowest tops. DFT tried 1 of the lowest paths, and a lower one may exist. Moves between sites and conformers are taken to be faster than the step. One calculator jumped between all these structures, which is the likely cause of any warning on its trajectory's energy.", "known_errors": ["Against 15 barriers of small molecules on Ru, Rh, Ir and NiAl, derived from measurements (three are those of functionals that match molecular beams, one of them RPBE), the mean absolute error was 0.41 eV (46% of the mean size) in rev-vdW-DF2, 0.50 (55%) in r²SCAN+rVV10, 0.35 (39%) in optB88-vdW and 0.16 (18%) in RPBE. On average rev-vdW-DF2 put the 7 from the gas 0.56 eV (77%) too low, the 5 splittings on the surface 0.29 eV (31%) too low and the 3 recombinations 0.28 eV (22%) too high. In rev-vdW-DF2, 29 differences between them of over 0.2 eV (0.87 on average) were 58% off, and 86% had the right sign. So rev-vdW-DF2 missed our pass mark (0.2 eV and 25%, with differences under 50% off and 85% right in sign). RPBE met it. Trends between faces are barely tested. No measured case had a halogen, a precursor or a large ligand, or was on Mo or a silicide.", "A random 162 steps were searched again on PET-MAD alone, about three times as hard and from another seed. In rev-vdW-DF2 its top was over 0.1 eV lower (about 14% of a typical barrier) in 24, and that much higher in 11. Only 10 of the lower ones were converged saddles that lead to the products, and those were at most 0.5 eV lower.", "As a test of the program alone, VASP made r²SCAN+rVV10 single points on the same structures for 1099 steps of smaller fragments without spin. Its barriers differed from our DFT code's by a mean 0.004 eV (0.6% of their mean size), and by at most 0.03."], "outcome": "The top is a saddle that was converged on DFT's forces, with a negative curvature along its mode. DFT relaxations from its two sides gave the structures before and after it. Those could stop at 0.05 eV/Å, so either may be a shelf and no true minimum.", "top_above_the_reactants_eV": {"rev-vdW-DF2": 0.69, "r²SCAN+rVV10": 0.71, "optB88-vdW": 0.64, "RPBE": 0.92, "range": "0.28 eV, 38% of their mean size (0.07 eV without RPBE)"}, "top_above_the_free_molecule_eV": {"rev-vdW-DF2": 0.55, "r²SCAN+rVV10": 0.53, "optB88-vdW": 0.51, "RPBE": 1.44, "range": "0.93 eV, 123% of their mean size (0.04 eV without RPBE)", "signs": "agree"}, "reaction_energy_eV": {"rev-vdW-DF2": -0.85, "r²SCAN+rVV10": -0.8, "optB88-vdW": -0.99, "RPBE": -0.69, "range": "0.30 eV, 36% of their mean size (0.19 eV without RPBE)", "signs": "agree"}, "rates": {"about": "By transition-state theory, at kT/h over the highest in free energy of the top and the two sides, with no tunnelling, diffusion or count of equivalent paths. Where two fragments meet, a constant is per site, and is to be multiplied by both coverages. The adsorbate's atoms vibrate harmonically on a rigid slab, with imaginary modes and those under 50 cm⁻¹ raised to that, which understates the entropy of what is loosely bound.", "°C": [200, 300, 400], "forward": {"rev-vdW-DF2_zero_point_change_to_the_top_eV": -0.04, "rev-vdW-DF2_prefactor_over_the_top_at_300_°C_per_s": "1.6e+12", "log10_rate_constant_per_s": {"rev-vdW-DF2": [5.3, 6.5, 7.3], "r²SCAN+rVV10": [5.0, 6.3, 7.2], "optB88-vdW": [5.8, 6.9, 7.7], "RPBE": [2.8, 4.4, 5.6], "range": [3.0, 2.5, 2.1], "range_without_RPBE": [0.8, 0.6, 0.5]}}, "backward": {"rev-vdW-DF2_zero_point_change_to_the_top_eV": -0.02, "rev-vdW-DF2_prefactor_over_the_top_at_300_°C_per_s": "7.0e+12", "log10_rate_constant_per_s": {"rev-vdW-DF2": [-3.4, -0.6, 1.5], "r²SCAN+rVV10": [-3.1, -0.3, 1.7], "optB88-vdW": [-4.3, -1.3, 0.8], "RPBE": [-4.2, -1.2, 0.9], "range": [1.2, 1.0, 0.9], "range_without_RPBE": [1.2, 1.0, 0.9]}}, "from_the_gas": {"about": "Of an ideal gas that is trapped at every collision, and then either leaves or takes this step, on 15 sites a nm².", "collisions_per_site_and_s_at_10_Pa": [15000.0, 14000.0, 13000.0], "log10_chance_per_collision": {"rev-vdW-DF2": [-9.9, -8.8, -8.1], "r²SCAN+rVV10": [-9.7, -8.7, -7.9], "optB88-vdW": [-9.5, -8.5, -7.8], "RPBE": [-19.4, -16.7, -14.7], "range": [9.9, 8.2, 6.9], "range_without_RPBE": [0.4, 0.3, 0.3]}}}, "in_rev-vdW-DF2": {"apart": {"N2*": "N to 1 Si; N to 1 Mo", "N*": "N to 1 Mo and 2 Si"}, "along_the_path": {"before": {"eV_against_the_top_on_the_structures_mesh": -0.47, "parting_N1–N2_Å": 1.46, "bonded": "N to 2 Si; N to 1 Mo and 2 Si"}, "top": {"eV_against_the_top_on_the_structures_mesh": 0.0, "parting_N1–N2_Å": 2.01, "bonded": "N to 2 Si; N to 1 Mo and 2 Si"}, "after": {"eV_against_the_top_on_the_structures_mesh": -1.13, "parting_N1–N2_Å": 3.02, "bonded": "N to 1 Mo and 2 Si (×2)"}}, "at_the_top": {"bonds_to_the_slab_Å": {"N1–Si(s)": [1.75, 1.76], "N2–Si(s)": [1.76, 1.8], "N2–Mo(s)": [2.13]}, "bader_charge_e": -3.35, "bader_charges_e": {"N1": -1.65, "N2": -1.7}, "work_function_eV": {"clean": 5.07, "with_it": 5.25}, "d_band_centre_of_the_bonded_atoms_when_clean_eV": -0.28, "largest_move_of_a_slab_atom_Å": 0.25, "wavenumbers_cm-1": "287i 385 447 545 643 658", "structure_Å": "N1 0.00 0.00 0.72; N2 1.64 0.88 -0.03; Si(s) -1.06 0.65 -0.52; Si(s) -0.01 -1.65 0.15; Mo(s) 1.18 2.06 -1.74; Si(s) 2.16 -0.39 -1.13; Si(s) 3.13 1.88 0.16"}}, "notes": ["In RPBE the reactant lies above the free molecule at this structure, so that method's rates here mean little.", "No barrier was sought between the gas and its adsorbed state."], "doubts": ["Some of these results are doubtful; see the notes after them."], "notes_on_the_results": {"doubts": ["N2* moves an atom of the slab by 1.14 Å, so it doesn't simply lie on the face as that was cut."]}, "run_times": ["a search for a fragment's poses with the learned potential PET-MAD (62 atoms): 134 s on 16 vCPUs (AMD EPYC).", "a search for a step's saddles with the learned potential PET-MAD (62 atoms): 493 s on 16 vCPUs (AMD EPYC).", "rev-vdW-DF2 search for a saddle and its ends in our DFT code, with the learned potential PET-MAD choosing the steps (62 atoms): 183 s on 16 vCPUs (AMD EPYC).", "rev-vdW-DF2 relaxation of a slab in our DFT code (60 atoms): 35 s on 16 vCPUs (Intel Xeon).", "rev-vdW-DF2 single point on a slab in our DFT code, with a search for lower electronic states, 3 runs (60 to 62 atoms): 14 to 332 s each on 16 vCPUs (AMD EPYC, Intel Xeon).", "r²SCAN+rVV10 single point on a slab in our DFT code, with a search for lower electronic states, 2 runs (60 to 62 atoms): 54 to 115 s each on 16 vCPUs (AMD EPYC, Intel Xeon).", "optB88-vdW single point on a slab in our DFT code, with a search for lower electronic states, 2 runs (60 to 62 atoms): 25 to 62 s each on 16 vCPUs (AMD EPYC, Intel Xeon).", "RPBE single point on a slab in our DFT code, with a search for lower electronic states, 2 runs (60 to 62 atoms): 12 to 16 s each on 16 vCPUs (AMD EPYC).", "searches for saddles and their ends with a learned potential, and not DFT (62 atoms): 15 s on one shared H100.", "rev-vdW-DF2 force constants of an adsorbate by finite differences in our DFT code (62 atoms): 112 s on 16 vCPUs (AMD EPYC)."]}